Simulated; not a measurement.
{"formula": "Zr3Zn4In2", "space_group": "C2/m", "property": "relaxed structure and formation energy", "method": {"name": "r²SCAN", "program": "dft", "known_error": "On alloys and other crystals with few anions or none in our tests, it missed measured formation enthalpies by 0.05 eV per atom and volumes by 1.5% on average. Its competing phases and elements may have used any of our builds. Put on one zero, their energies agreed within 0.13 meV per atom in nine of ten, but about one magnetic run in fifty ended in another state."}, "notes": ["A learned potential took the relaxation's first steps, and DFT finished it. No distortion of lower symmetry was looked for, except any that an order of spins or orbitals brings, so the crystal may be unstable against one.", "In our tests the cohesive energies of 22 transition metals missed by 0.4 eV per atom on average, and a compound carries its elements' errors in proportion.", "The states at the Fermi level are averaged over about 0.1 eV.", "A label such as Zr1 counts that element's sites, in the structure's order.", "The formation energy is relative to ω-Zr (lower in r²SCAN than its usual form), hcp Zn and tetragonal In.", "Our list of phases has no other structure of this formula, so none was compared."], "values": {"formation_energy_eV_per_atom": -0.361, "energy_above_hull_meV_per_atom": 29, "cohesive_energy_eV_per_atom": 3.44, "band_gap_eV": 0.0, "states_at_fermi_level_per_eV_per_atom": 0.42, "unenhanced_sommerfeld_coefficient_mJ_per_K2_per_mol_of_atoms": 0.98, "density_g_per_cm3": 7.56, "volume_Å3_per_atom": 18.66, "magnetic_order": "none", "dimensions_of_bonding": 3, "is_polar": false, "nearest_neighbours_Å": {"Zn–Zn": 2.45, "Zn–In": 2.62, "Zr–Zn": 2.93}, "neighbours": {"Zr1": "8 Zn (2 at 2.95, 2 at 3.08 and 4 at 3.12 Å), 4 In at 3.05 Å and 2 Zr at 3.26 Å", "Zr2": "8 Zn at 2.93 to 3.19 Å, 4 In (3 at 3.04 and 1 at 3.10 Å) and 2 Zr at 3.24 and 3.26 Å", "Zn1": "2 Zn at 2.45 and 3.17 Å, 3 In (2 at 2.62 and 1 at 3.23 Å) and 6 Zr at 2.97 to 3.19 Å", "Zn2": "3 Zn (2 at 2.48 and 1 at 3.17 Å), 2 In at 2.64 and 3.36 Å and 6 Zr at 2.93 to 3.12 Å", "In": "5 Zn (3 at 2.62 to 2.64 and 2 at 3.23 to 3.36 Å) and 6 Zr (3 at 3.04, 2 at 3.05 and 1 at 3.10 Å)"}, "lowest_mixture_of_other_formulas": [{"formula": "Zr2Zn2In", "space_group": "Cmmm", "share_of_atoms": 0.444, "formation_energy_eV_per_atom": -0.413, "structure_is_from": "OQMD"}, {"formula": "Zr2Zn3In3", "space_group": "Pmmm", "share_of_atoms": 0.356, "formation_energy_eV_per_atom": -0.371, "structure_is_by_analogy": true}, {"formula": "ZrZn2", "space_group": "Fd-3m", "share_of_atoms": 0.2, "formation_energy_eV_per_atom": -0.374, "structure_is_from": "the Materials Project"}], "energy_above_that_mixture_meV_per_atom": 29}, "structure": {"cell": {"a": 10.138, "b": 4.45, "c": 8.373, "beta": 117.25}, "sites": [["Zr", "2a", 0, 0, 0], ["Zr", "4i", 0.3372, 0, 0.3275], ["Zn", "4i", 0.0502, 0, 0.392], ["Zn", "4i", 0.268, 0, 0.9469], ["In", "4i", 0.3824, 0, 0.7196]], "relaxed_in": "r²SCAN", "before_relaxation": {"source": "a calculated one from the Alexandria database", "space_group": "C2/m", "cell": {"a": 10.198, "b": 4.501, "c": 8.449, "beta": 117.73}, "sites": [["Zr", "2a", 0, 0, 0], ["Zr", "4i", 0.3368, 0, 0.3279], ["Zn", "4i", 0.0482, 0, 0.39], ["Zn", "4i", 0.2686, 0, 0.9471], ["In", "4i", 0.3825, 0, 0.7197]]}}, "notes_on_the_results": {"notes": ["The hull is built from a list of measured and predicted phases of these elements, in the same method. Most of those were relaxed by a learned potential and then loosely by DFT, which in a few left the potential's cell as it was. Where a further search of such a phase's structure and magnetic order ended lower and lowers the hull, that result counts.", "No lower state came from starting with parallel or opposed spins."]}, "run_times": {"relaxation_and_ground_state": ["The learned potential PET-MAD, first guess at the structure, which DFT may not use (9 atoms): 16 s on 4 vCPUs (AMD EPYC).", "r²SCAN single point, 9 runs (9 atoms): from 8 s (192 k-points, light settings) to 28 s (192 k-points, spin-polarised, light settings) on 4 vCPUs (AMD EPYC), summing to 2.4 min.", "r²SCAN single point, 4 runs: from 10 s (9 atoms, 576 k-points) to 15 s (18 atoms, 96 k-points, spin-polarised, light settings) on 16 vCPUs (AMD EPYC), summing to 46 s.", "r²SCAN relaxation (9 atoms, 240 k-points, 6 steps): 13 s on 16 vCPUs (AMD EPYC).", "r²SCAN single point with band energies (9 atoms, 288 k-points, bands at 414 k-points): 13 s on 16 vCPUs (AMD EPYC).", "Together these used 30 vCPU-minutes."]}}